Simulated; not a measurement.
{"material": "amorphous Ge₄₈In₁₃Se₂₇Te₁₂", "nominal_atomic_percent": {"Ge": 48.0, "In": 13.0, "Se": 27.0, "Te": 12.0}, "how_its_cells_were_made": "A learned potential (a NEP) cooled 6 melts of about 100 atoms (starting temperature 1200 K) at 0.7 K/ps, under 0.3 GPa, and another, PET-MAD, annealed them. VASP, in r²SCAN+rVV10 without spin, then relaxed each glass's atoms and volume at 0 K. The melts were cooled under a load, which was chosen to bring six trial glasses near their measured densities. So fast a quench leaves more disorder than a real glass has, and the composition may really crystallise or unmix.", "cell": "Number 4 of 6. One cell's values scatter about the glass's.", "atoms_in_the_cell": {"Ge": 50, "In": 14, "Se": 28, "Te": 12}, "structure": {"method": "A learned potential's quench, last relaxed in r²SCAN+rVV10 by our DFT code.", "cubic_cell_side_angstrom": 14.146, "positions_angstrom": {"Ge": [[1.05, 6.5, 12.54], [7.02, 7.99, 10.94], [10.47, 11.86, 11.04], [8.45, 12.95, 10.36], [6.47, 11.75, 11.32], [9.6, 8.72, 5.5], [12.27, 12.61, 9.61], [8.73, 8.68, 12.65], [12.97, 7.7, 8.93], [4.96, 8.18, 2.29], [7.98, 1.32, 10.45], [9.46, 14.05, 2.91], [9.63, 6.92, 14.1], [7.71, 5.59, 10.25], [12.34, 11.47, 0.2], [2.5, 8.76, 8.39], [13.28, 3.45, 0.58], [0.4, 11.85, 10.04], [11.95, 7.51, 0.39], [12.91, 2.19, 4.36], [12.49, 4.09, 2.86], [0.51, 9.36, 9.68], [3.63, 13.6, 12.69], [11.48, 2.4, 13.31], [1.66, 2.83, 6.73], [8.53, 6.06, 2.02], [0.01, 13.02, 13.89], [2.59, 7.87, 1.46], [12.55, 9.39, 13.04], [10.76, 13.62, 6.78], [1.25, 1.82, 4.54], [3.42, 9.39, 6.05], [13.74, 5.82, 0.22], [4.22, 0.35, 6.06], [7.63, 9.21, 7.21], [7.97, 7.8, 3.73], [0.55, 8.83, 12.03], [10.84, 13.0, 13.17], [11.99, 0.68, 8.61], [2.41, 10.18, 12.85], [11.46, 0.15, 4.41], [1.57, 12.37, 12.15], [11.93, 5.48, 5.19], [1.02, 5.08, 10.57], [5.57, 12.31, 13.82], [9.92, 0.81, 0.44], [5.68, 1.72, 4.27], [10.72, 9.43, 11.4], [2.21, 13.74, 4.83], [8.47, 13.08, 7.88]], "In": [[2.95, 11.79, 3.07], [5.51, 1.55, 1.56], [8.84, 3.37, 5.33], [4.68, 8.92, 11.96], [1.66, 5.47, 6.69], [4.61, 12.43, 7.92], [11.44, 10.83, 2.57], [7.29, 3.88, 13.28], [0.4, 12.22, 6.11], [8.83, 3.72, 8.24], [0.29, 1.7, 8.63], [1.51, 2.34, 0.89], [7.51, 10.04, 2.28], [6.02, 6.52, 5.07]], "Se": [[12.84, 0.44, 12.53], [5.81, 4.44, 11.26], [1.53, 13.22, 8.42], [1.66, 10.16, 1.08], [7.83, 9.79, 9.55], [2.58, 3.2, 3.12], [0.86, 6.38, 2.19], [12.98, 12.55, 3.84], [7.96, 0.75, 4.71], [5.84, 7.68, 7.45], [3.83, 10.4, 9.59], [5.44, 9.78, 0.32], [3.8, 2.15, 7.57], [1.28, 10.07, 4.86], [7.29, 1.02, 7.98], [6.16, 3.84, 5.4], [12.96, 5.46, 9.79], [10.71, 8.31, 9.25], [7.61, 1.29, 13.84], [6.48, 5.05, 1.31], [1.13, 2.76, 10.94], [5.04, 10.16, 3.79], [12.08, 11.6, 7.34], [1.19, 13.95, 1.52], [12.15, 3.31, 6.38], [5.42, 13.06, 1.95], [6.95, 11.58, 6.6], [9.18, 11.7, 3.66]], "Te": [[9.67, 5.05, 12.27], [11.69, 8.1, 2.93], [8.75, 10.94, 13.99], [3.19, 6.97, 4.79], [9.6, 6.19, 6.38], [9.84, 3.75, 2.53], [10.61, 2.28, 10.12], [3.83, 2.09, 13.39], [13.57, 7.35, 6.37], [3.05, 6.17, 9.13], [5.04, 13.94, 10.47], [3.5, 6.52, 13.42]]}}, "density": {"method": "The volume that VASP's r²SCAN+rVV10 gave after the learned potential's quench.", "known_error": "It was about 4% under the measured density in 32 chalcogenide glasses and films.", "g_per_cm3": 5.27}, "thermal_conductivity": {"method": "Calculated by the harmonic theory of Allen and Feldman, in r²SCAN+rVV10 without spin, by our plane-wave PAW DFT code. That relaxed the cell's atoms again at its volume, to 0.003 eV/Å, and found its force constants by perturbation theory, at 300 eV and Γ. They were interpolated to 4×4×4 wavevectors. The long-ranged forces of the Born charges are left out in this cell, where the filled and empty levels at that k-point, which may be a defect's, lie within 0.5 eV, and the levels there are smeared by 0.05 eV. A mode's diffusivity sums its couplings to the others by the heat flux, and we gave that sum's delta function a Gaussian's standard deviation of 0.39 meV, which is four spacings of the lower half of the modes. The modes have Bose–Einstein statistics, and the structure is frozen at every temperature. Anharmonicity, the long free paths of sound waves, any electrons' heat and a film's interfaces are left out.", "known_error": "It usually reads low, and it failed its check on changes. For about 35 chalcogenide glasses and films at room temperature, it gave a median of about 0.75 of the measured value, and 0.6 to 1.15 for eight in ten. Most bulk selenides read about 0.7, as did Ge₂Sb₂Te₅, the best-measured film, while one laboratory's films and two Te-rich glasses mostly read high. It followed the changes among bulk Ge–Ga–Se glasses, but among like tellurides it did worse than assuming none. Other temperatures are unchecked, and many such glasses soften or crystallise below 600 K.", "at_300_k_w_per_m_k": 0.208, "along_x_y_and_z_at_300_k_w_per_m_k": [0.212, 0.206, 0.208], "by_temperature_w_per_m_k": {"100 K": 0.185, "150 K": 0.199, "200 K": 0.204, "250 K": 0.207, "300 K": 0.208, "400 K": 0.21, "500 K": 0.211, "600 K": 0.211}}, "run_times": ["r²SCAN+rVV10 relaxation, perturbation theory and Allen–Feldman sums in our DFT code (104 atoms): 1,044 s on 16 vCPUs (AMD EPYC)."]}